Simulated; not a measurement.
{"formula": "In7IrVO8", "space_group": "F-43m", "property": "electric field gradients and quadrupole couplings", "method": {"name": "r²SCAN", "program": "dft", "known_error": "In our tests on 74 crystals, none a known magnet or with a U, 83 quadrupole couplings lay typically 10% from the measured ones, but small ones can be far off, and in four salts with nearly degenerate d orbitals Fe's Mössbauer splittings were mostly 1.6 to 3 times too large."}, "notes": ["The gradients are for atoms at rest. Vzz is the tensor's principal value of largest size. A coupling is the size of eQVzz/h, for the isotope's tabulated quadrupole moment Q (Stone, IAEA, INDC(NDS)-0833, 2021). A site's number counts its element's sites in the structure's order.", "Spin–orbit coupling is left out, which can move the gradients at and beside In and Ir. In our tests it moved some heavy elements' by next to nothing, and Bi's in Bi₂Se₃ by over half.", "The gradients are those of the magnetic state, whose order, uneven filling of the orbitals or slight distortion can give a site a gradient or an asymmetry that the structure's symmetry forbids. Where it makes a site's atoms differ, the largest is given. An NQR line leaves out the hyperfine field of that order, which would split it.", "The remaining notes are on the crystal's structure and ground state.", "r²SCAN can choose the wrong magnetic order, or give one to a crystal that really has none."], "caution": "The crystal's structure or ground state is in some doubt; see the notes after the results.", "structure": {"cell": {"a": 10.186}, "sites": [["In", "4a", 0, 0, 0], ["In", "24g", 0.5009, 0.25, 0.25], ["Ir", "4c", 0.25, 0.25, 0.25], ["V", "4b", 0.5, 0.5, 0.5], ["O", "16e", 0.6023, 0.6023, 0.6023], ["O", "16e", 0.8801, 0.8801, 0.8801]], "relaxed_in": "r²SCAN", "starting_structure": "a calculated one from the Open Quantum Materials Database"}, "values": {"sites": {"In1": {"Vzz_1e21_V_per_m2": 0.54, "asymmetry": 0.01, "Vzz_axis": "along ⟨100⟩", "isotope": "115In", "quadrupole_coupling_size_MHz": 10.2, "highest_NQR_line_MHz": 1.69}, "In2": {"Vzz_1e21_V_per_m2": -17.0, "asymmetry": 0.7, "Vzz_axis": "along ⟨100⟩", "isotope": "115In", "quadrupole_coupling_size_MHz": 318, "highest_NQR_line_MHz": 50.8}, "Ir": {"Vzz_1e21_V_per_m2": null}, "V": {"Vzz_1e21_V_per_m2": 8.62, "asymmetry": 0.01, "isotope": "51V", "quadrupole_coupling_size_MHz": 10.8, "highest_NQR_line_MHz": 2.32}, "O1": {"Vzz_1e21_V_per_m2": -2.09, "asymmetry": 0.8, "isotope": "17O", "quadrupole_coupling_size_MHz": 1.29, "highest_NQR_line_MHz": 0.354}, "O2": {"Vzz_1e21_V_per_m2": 4.92, "asymmetry": 0.08, "isotope": "17O", "quadrupole_coupling_size_MHz": 3.05, "highest_NQR_line_MHz": 0.912}}}, "ground_state": {"method": "r²SCAN", "program": "dft", "energy_above_hull_meV_per_atom": 0, "magnetic_order": "antiferromagnetic", "kind_of_order_is_decided_in_this_method": false}, "notes_on_the_results": {"notes": ["In 10²¹ V/m², Vzz comes out as +3.21 (asymmetry 0.01) at Ir. That isn't given as a value, since this run lacks the harder PAW data that we use for that element.", "By Löwdin's projections, In1's p orbital along the axis of Vzz holds 0.38 electrons, and the two across it 0.39 each on average; In2's p orbital along the axis of Vzz holds 0.58 electrons, and the two across it 0.40 each on average. These counts move charge from anions to cations, so they compare only between sites with like neighbours, and to about 0.03 electron. In our tests an imbalance of under 0.2 electron followed the gradient poorly.", "The structure's symmetry would allow no gradient at In1, but the magnetic order, or a distortion too slight to be shown, breaks that symmetry.", "The remaining notes are on the crystal's structure and ground state.", "The magnetic order is undecided, since the orders that were compared may have ended in different structures or states.", "A distortion to a lower symmetry shifts atoms by up to 0.04 Å, which is averaged out in the structure that is given.", "The ground state's band edges weren't searched for again with spin–orbit coupling, so its gap with that may be too wide.", "Without a U, the gap in r²SCAN of a compound with moments on an open d shell can be several times too narrow."]}, "run_times": {"this_property": ["r²SCAN single point with electric field gradients (34 atoms, 72 k-points, spin-polarised): 1.7 min on 16 vCPUs (AMD EPYC).", "r²SCAN single point (34 atoms, 72 k-points, spin-polarised): 1.9 min on 16 vCPUs (AMD EPYC).", "Together these used 57 vCPU-minutes."]}}